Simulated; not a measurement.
{"formula": "KNaSmTaO5", "space_group": "P4/nmm", "property": "point defect", "of": {"defect": "Na vacancy"}, "method": {"name": "r²SCAN supercell at one k-point, searched from several starting structures in PBEsol, corrected for its size, and set against HSE06's band edges", "program": "VASP 6.6.1, with our DFT code for the band edges and the permittivity, and pydefect 0.10.1 for the correction", "known_error": "This sort of defect wasn't checked systematically, but donors' levels deeper than 0.1 eV were 0.4 eV from measured ones on average, and anion vacancies' 0.6 eV, and localised holes were up to 0.8 eV too deep; formation energies were 0.5 eV off for Schottky and Frenkel pairs, nearly all in halides, and a like calculation of neutral oxygen vacancies was 0.8 eV off."}, "notes": ["Charges from +3 to −1 were calculated, in a supercell of 72 atoms whose images lie 11.4 Å apart. There, at one mean-value k-point, away from Γ, VASP relaxed 15 defect structures with PBEsol, and then, with r²SCAN, the best at each charge that the defect held. A relaxation stops, often at its first step in the second functional, once it is predicted to gain under 4 meV more in the first or 8 meV in the second, and that gain is counted. One that runs out of steps may have up to 50 meV left. The size correction (after Kumagai and Oba) uses a static permittivity of 12.2 to 12.8 by axis.", "The remaining notes are on the crystal's structure and ground state.", "Sm is calculated as trivalent, with its 4f electrons held in the core, so their moment and levels are left out. Its PAW file is pslibrary's, regenerated with an added f projector that was set by agreement with VASP.", "Sm's empty 4f level may really lie below the conduction band, and narrow the gap.", "The gap in r²SCAN is usually too narrow, unless a real 4f level lies inside it.", "The ground state's values with spin–orbit coupling are our DFT code's without it, plus the changes that VASP finds in r²SCAN, since our DFT code can't add it with our PAW files that hold 4f electrons in the core."], "caution": "Some of these results are doubtful; see the notes after them.", "structure": {"origin_choice": 2, "cell": {"a": 5.691, "c": 8.226}, "sites": [["K", "2a", 0.75, 0.25, 0], ["Na", "2c", 0.25, 0.25, 0.2411], ["Sm", "2b", 0.75, 0.25, 0.5], ["Ta", "2c", 0.25, 0.25, 0.7407], ["O", "2c", 0.25, 0.25, 0.9649], ["O", "8j", 0.0187, 0.0187, 0.6693]], "relaxed_in": "r²SCAN", "starting_structure": "a calculated one from the Materials Project"}, "values": {"host_band_gap_eV": 5.08, "stable_charges": null, "transition_levels": [{"charges": "+3/+2", "above_valence_band_eV": 0.36, "below_conduction_band_eV": 4.72}, {"charges": "+2/+1", "above_valence_band_eV": null, "below_conduction_band_eV": null}, {"charges": "+1/0", "above_valence_band_eV": null, "below_conduction_band_eV": null}, {"charges": "0/-1", "above_valence_band_eV": 1.15, "below_conduction_band_eV": 3.93, "kind": "hole localised at the defect"}], "formation_energy_with_fermi_level_at_valence_band_top_eV": {"+3": 0.21, "+2": 0.57, "+1": null, "0": 1.98, "-1": 3.12}, "formation_energy_with_fermi_level_in_mid_gap_eV": 0.58, "growth_for_these_energies": {"favours_the_defect": "most", "chemical_potentials_from_elements_at_0_K_eV": {"Na": -2.29}, "in_equilibrium_with": ["O₂ gas at 1000 K and 1 bar", "solid KTaO₃ from the Materials Project", "solid K₂Na₂Sm₄Ta₂O₁₃ from the Materials Project"]}, "opposite_growth": {"chemical_potentials_from_elements_at_0_K_eV": {"Na": -0.1}, "in_equilibrium_with": ["elemental K", "elemental Ta", "solid Na₃TaO₄ (structure by analogy)", "solid K₂Na₂Sm₄Ta₂O₁₃ from the Materials Project"], "adds_to_formation_energy_eV": 2.18}, "unpaired_electrons": {"+3": 2, "+2": 1, "+1": 0, "0": 1, "-1": 0}, "capture_of_a_carrier": {"charge_before": 0, "captures": "electron", "zero_phonon_line_eV": 3.93, "relaxation_energy_eV": 1.84, "mean_phonon_energy_meV": 48, "huang_rhys_factor": 38.4, "classical_barrier_to_nonradiative_capture_eV": 0.59, "emission_peak_if_radiative_eV": 2.09, "emission_width_at_300_K_eV": 0.82}}, "ground_state": {"method": "r²SCAN", "program": "our DFT code", "energy_above_hull_meV_per_atom": 0, "magnetic_order_without_4f_moments": "none"}, "notes_on_the_results": {"notes": ["Aligned by the mean electrostatic potential, HSE06's valence-band top lies 0.71 eV below r²SCAN's, and its conduction-band bottom 0.31 eV above r²SCAN's, whose gap is 4.05 eV with the supercell's settings. These values leave out spin–orbit coupling, which hardly changes the ground state's gap. The 4f electrons of Sm are held in the core, so any band edge, level or trapping that they would bring is left out. Unless it is said below, a deep level stays put while those edges move, so its depth changes by that edge's shift.", "The charges' crossing (+2/−1) lies 0.85 eV above the valence-band top. At the level (0/−1) the hole is localised on a pair of O that were 2.62 Å apart. Its energy is taken from the orbital that it empties, in the distorted cell with that orbital filled, since r²SCAN would spread it out, and moves with the valence-band top from r²SCAN to HSE06.", "At a charge of −1, its 5 nearest O (at first 2.28 Å away) move about 0.1 Å outwards. At a charge of +2, with one unpaired electron and 94% of the atoms' spin on two O, one O atom nearby moves 1.6 Å, and then has 1 O at 1.35 Å, while 2 other O atoms move 0.8 to 1.0 Å. At a charge of +3, with two unpaired electrons and 90% of the atoms' spin on two O, one O atom nearby moves 1.2 Å towards the site, and then has 1 O at 1.23 Å, while one other O atom moves 1.1 Å towards the site. At a charge of 0 the defect has the localised hole. It is shared by two O, which close from 2.62 to 2.25 Å and hold 49% and 39% of its orbital.", "At a charge of 0 the defect can capture an electron from the conduction-band bottom, which frees 3.93 eV. The atoms then move, by 4.7 amu^½ Å in mass-weighted distance, and give 1.84 eV to phonons, so the emission peaks at 2.09 eV. Of that relaxation, 0.42 eV is the correction for the cell's size, mostly for the ions' polarisation beyond it. The motion and its forces are only those within the cell. By the forces that set off that motion, the phonons' mean energy is 48 meV, and so the Huang–Rhys factor is 38. That makes the band 0.70 eV wide at half its height in the cold, and 0.82 eV at 300 K. The two states' parabolas cross 0.59 eV up, which is the classical barrier to capture without light. Any error in HSE06's gap passes into these energies. Stiff modes rule the phonons' mean energy, so the Huang–Rhys factor is a lower bound. In our tests in GaN, this method's emission peaks were 0.15 to 0.9 eV too low.", "The closed shell at a charge of +1 came out unstable beside a stable open one, from whose structure it wasn't started. So a lower form or spin of it may have been missed, and its energy and levels aren't settled. By this method a hole also traps itself in the perfect crystal, by 0.81 eV, so no more than the rest of its depth binds it to the defect.", "These numbers aren't settled, and are only for information. The charges that came out stable are +3, +2, 0 and −1. With the Fermi level at the valence-band top, the formation energy came out at 2.20 eV at a charge of +1. Counted from the valence-band top, the runs put the level (+2/0) at 0.70 eV.", "O₂ is taken as no richer than at 1000 K and 1 bar, and all else is at 0 K. With the Fermi level less than 1.96 eV below the conduction-band bottom its energy is below zero, so it would form until it had pushed the Fermi level back.", "The level (+3/+2) lies inside r²SCAN's own valence band, and would leave the gap if it moved with that edge to HSE06's. By this method, the last hole at a charge of +3 is bound hardly more deeply, if at all, than one that traps itself in the perfect crystal, which gains 0.81 eV with its self-interaction avoided. So it may belong or pass to the host, and that charge may not be stable. Its structure at a charge of +1 isn't described here, and may differ by bonds that are broken or made. Each charge's spin was chosen at a k-point that splits degenerate levels, and in PBEsol unless another came close there, so a higher one may be the true one. Only the nearest neighbours are listed, so longer bonds may be left out. In such a compound of Ta, HSE06's gap may be too wide as well as too narrow, and the levels' depths err with it. The edges' error also passes into the formation energies of charged states, and of those with a shallow or localised carrier."]}, "run_times": {"this_property": ["Our DFT code, r²SCAN single point (18 atoms, 36 k-points): 11 s on 4 vCPUs (Intel Xeon).", "Our DFT code, HSE06 single point (18 atoms, 32 k-points): 41 s on 16 vCPUs (Intel Xeon).", "Our DFT code, r²SCAN single point with band energies (18 atoms, 64 k-points, bands at 4 k-points): 17 s on 4 vCPUs (Intel Xeon).", "Our DFT code, r²SCAN DFPT Γ-point phonons, permittivity and Born charges with their ground state (18 atoms, 36 k-points): 3.5 min on 16 vCPUs (AMD EPYC).", "pydefect, finite-size charge corrections, 20 runs: 2 to 4 s each on 4 vCPUs (Intel Xeon), summing to 45 s.", "Its runs, timed or not, include those on the perfect crystal, and any on an element, but not those behind its hull of competing phases."]}}